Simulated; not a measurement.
{"formula": "Cu9GaAl2", "space_group": "P4/mmm", "property": "orbital make-up of the electronic states", "method": {"name": "r²SCAN, with Löwdin's projections of the states", "program": "our DFT code", "known_error": "In our tests on 61 crystals, our DFT code and VASP agreed within 0.05 eV on a centre and 1 point on a share nine times in ten, but another choice of orbitals often changes a share by 10 to 60% of itself, and typically moves a centre by 0.1 eV, or by 0.3 for an early metal's d and 0.7 for a metal's p."}, "notes": ["Our DFT code projects the states on free atoms' orbitals, made orthogonal by Löwdin's method, and our own script averages over energy, so counts and shares are approximate.", "A shell's centre is the mean energy of the middle 80% of its filled states, over all its element's atoms, and its marks are the means around their 10% and 90% points. Its count includes its share of the bonds, so a formally empty shell has one too.", "Energies are from the Fermi level, and states are counted down to −12 eV, or −17 for Ga 4s, Ga 4p and Al 3p. A shell may have gaps between its marks, so its centre is a mean and needn't be a level. Weight in a distant band can pull a mark far out, and the centre too.", "Densities of states are of both spins, and are converged to about 5%, except beside narrow peaks and in dips. Those at the Fermi level are averaged over about 0.1 eV, so beside a steep edge they take in its tail.", "The rest of the states lies in shells that aren't named, such as most elements' outer s, or in no orbital, as between the atoms. Most metals' empty p shells aren't projected on, so their neighbours' counts and shares take in part of that weight."], "structure": {"cell": {"a": 3.664, "c": 10.815}, "sites": [["Cu", "1a", 0, 0, 0], ["Cu", "2e", 0, 0.5, 0.5], ["Cu", "2g", 0, 0, 0.333], ["Cu", "4i", 0, 0.5, 0.1671], ["Ga", "1c", 0.5, 0.5, 0], ["Al", "2h", 0.5, 0.5, 0.3337]], "relaxed_in": "r²SCAN", "starting_structure": "a calculated one from the Alexandria database"}, "values": {"filled_shells": {"Cu 3d": {"electrons_per_atom": 9.7, "centre_eV": -3.5, "lower_mark_eV": -4.9, "upper_mark_eV": -2.4}, "Ga 4s": {"electrons_per_atom": 1.4, "centre_eV": -7.2, "lower_mark_eV": -10.2, "upper_mark_eV": -1.7}, "Ga 4p": {"electrons_per_atom": 2.8, "centre_eV": -4.09, "lower_mark_eV": -7.8, "upper_mark_eV": -0.5}, "Al 3p": {"electrons_per_atom": 2.7, "centre_eV": -4.14, "lower_mark_eV": -7.8, "upper_mark_eV": -0.6}}, "states_at_the_fermi_level_per_eV_per_atom": 0.29, "mean_states_per_eV_per_atom_in_ranges_from_the_fermi_level": {"−1.5 to 0 eV": 0.34, "−0.3 to 0 eV": 0.29, "0 to 0.3 eV": 0.27, "0 to 1.5 eV": 0.24}, "shares_at_the_fermi_level_percent": {"Al 3p": 28, "Cu 3d": 25, "Ga 4p": 15, "Ga 4s": 2, "the rest": 30}, "states_at_the_fermi_level_per_eV_per_atom_of_its_element": {"Cu 3d": 0.097, "Ga 4s": 0.071, "Ga 4p": 0.53, "Al 3p": 0.49}}, "ground_state": {"method": "r²SCAN", "program": "our DFT code", "energy_above_hull_meV_per_atom": 9, "magnetic_order": "none"}, "notes_on_the_results": {"notes": ["Within 1.5 eV of the Fermi level the density of states, per eV and atom and averaged over about 0.1 eV, is highest (0.44) at −1.10 eV. Within 1.5 eV of the Fermi level it is lowest (0.20) at +1.10 eV."]}, "run_times": {"this_property": ["Our DFT code, r²SCAN single point with density of states (12 atoms, 400 k-points, 1,944-point k-mesh for the density of states): 28 s on 16 vCPUs (AMD EPYC)."]}}